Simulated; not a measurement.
{"property": "core-level binding energies and their shifts (XPS)", "surface": "bare Ge(100), with buckled dimers (p(2×2))", "species": "What this step leaves on the surface.", "step": "Dissociative adsorption, on bare Ge(100), with buckled dimers (p(2×2)): HfCl₄ dissociates at its bond to Cl", "equation": "HfCl₄ → HfCl₃* + Cl*", "notation": "A star marks what is bound to the surface.", "molecules": ["HfCl₄, hafnium tetrachloride"], "structure_from": "r²SCAN+rVV10 in our DFT code relaxed it, after a search with a learned potential. In that functional the step's energy is -1.00 eV, where a negative one is downhill. That doesn't show that the step occurs, and the product may have lower forms.", "series": ["Core levels after a step on several surfaces: HfCl₄ dissociates at its bond to Cl, changing the surface", "Core levels after a step on bare Ge(100), with buckled dimers (p(2×2)): MCl₄ dissociates at its bond to Cl, changing the central atom M", "Core levels after a step on bare Ge(100), with buckled dimers (p(2×2)): HfL₄ dissociates at its bond to L, changing the ligand L", "Core levels after a step on bare Ge(100), with buckled dimers (p(2×2)): HfCl₄ loses one Cl after another, the first as it arrives from the gas, changing the number of ligands already lost"], "slab": "The slab was cut from the bulk crystal, with 7 atomic layers and an H-capped back. The lowest 2 layers and their H are held. Here its cell has 56 Ge, 16 H, Hf and 4 Cl in all, on 1.28 nm², which makes 0.78 of the added species per nm². The p(2×2) buckling stands in for the real face's closely related c(4×2).", "definition": "A binding energy is the energy that takes one electron out of that atom's core shell, with the other electrons relaxed and the nuclei held, as in the main line of an X-ray photoelectron spectrum (XPS). It counts from the clean face's vacuum level, with the substrate's own lines held where they are on the clean face, as spectra are aligned in practice. A measured spectrum counts from the sample's Fermi level, and so lies several eV lower, so it's the distances between the lines here, the substrate's included, that compare with one. A shift is this line less the other, so that a positive one is a higher binding energy. Its initial-state part is the change in the depth of the shell's Kohn–Sham level without a hole, and its final-state part is the rest, which is negative where the hole is better screened. Satellites, multiplets and vibrations are left out.", "method": "Plane-wave PAW DFT in VASP 6.6.1, in r²SCAN, HSE06 and PBEsol, all on that one structure, with a cutoff of 450 eV, real-space projectors, Gaussian smearing of 0.05 eV, a shifted 2×2 mesh, and the Coulomb kernel cut off across the vacuum. The PAW files are Ge_d, H, Hf_sv_GW and Cl_GW. Each energy is the difference of two self-consistent total energies, with and without the hole (ΔSCF). The hole is spherical and has no spin, and the rest of the core is frozen. The runs have no spin. The electron leaves the slab. Our own classical correction turns the thin slab, with a hole in every cell, into a thick solid with one hole. It treats the hole as a charge in a layered dielectric (after Komsa and Pasquarello, Phys. Rev. Lett. 110, 095505, 2013), whose permittivity is the slab's own answer to a field in r²SCAN. With a hole the bands' fillings are held, with few or no empty bands, so VASP's warnings of too few bands and of their order are expected. The energy is minimised until a step gains under 3 meV, or for at most 16 steps (twice, if those still gain over 30), in PBEsol from the ground state's orbitals, and then in each other functional from the last one's. That aims at the state which grows out of the ground state, though where the hole pulls an empty level down, electrons can drift into it. Ge's 3d shell is in the valence, so a hole in its 3p shell stands in for one in 3d. HSE06 took one point of that mesh, plus r²SCAN's change from there to the whole mesh. Charges are Bader's, from critic2, and count the hole's own. They're only a rough guide to a shift, since a hole makes its atom's basin swell, and the border between two atoms of one element moves easily. So a species' gain of Bader electrons overstates what the hole draws from the slab, most of all where its atom is bonded to the surface. A bond here is a distance within about 0.4 Å of the sum of two covalent radii.", "scale": "The calculation gives only differences, so each functional is made to match one measured line of each element, which no shift depends on: Hf 4f7/2 at 14.2 eV from the Fermi level in hafnium (as given by the X-Ray Data Booklet), with HSE06 made to match r²SCAN on HfCl4 gas instead; Cl 2p3/2 at 207.39 eV in HCl gas (as given by Beach, 1985); Ge 3d5/2 at 36.85 eV in GeH4 gas (our estimate from the unresolved doublet's 36.9 eV in Perry and Jolly, 1973, on a later calibration). ", "known_errors": "Our lab check was on bare and ended faces of Si, Ge, diamond and SiC, small organic molecules on Si and Ge, and bare III–V faces. r²SCAN missed 31 measured shifts between two lines of one element in one sample by 0.12 eV on average, or 25% of their mean size (HSE06 by 0.12 eV and PBEsol by 0.14 eV), and by 0.6 at most, and had the right sign in 24 of the 25 of 0.2 eV or more. It missed 6 distances between lines of unlike elements by 0.17 eV on average, or 0.06% (HSE06 by 0.16 eV and PBEsol by 0.24 eV), and by 0.3 at most. In a change of those from one species or surface to another it missed by 0.23 eV, or 25% of the changes' mean size. That met our own marks. It had no case like this one, with such a species on this sort of substrate, so these values' errors may be larger. A transition metal's own line in a compound is less sure: r²SCAN missed 6 measured shifts of Ti, Cr, Fe and Co between gases by 0.45 eV on average, or 18% (HSE06 by 0.30 eV). The scale of Hf is set in a metallic crystal, and carries over to other materials less well. On such scales r²SCAN's binding energies of gases were off from measurements by -0.1 to +0.1 eV for Sn, -1.2 to -0.3 eV for Ti, -1.1 to -0.3 eV for Cr, +0.3 to +0.4 eV for Fe and +0.2 to +0.9 eV for Co (at most 0.3%), and no other element was tested. A distance between such a line and another element's has that error too, and shifts between like compounds should be surer. On the molecules by which we chose the PAW files, r²SCAN's shifts differed on average from those of all-electron PySCF, whose whole core relaxes, by 0.04 eV for Hf (2%; 3 molecules; 0.25 eV in the final-state part alone), 0.09 eV for Cl (3%; 7 molecules; 0.03 eV in the final-state part alone) and 0.04 eV for Ge (1%; 5 molecules; 0.10 eV in the final-state part alone). In tests on a few insulators and semiconductors, a line moved by 0.03 eV on average and 0.16 at most with the holes twice as far apart, at the same coverage (21 holes, in PBEsol); by 0.03 eV on average and 0.10 at most with a thicker slab (9 holes, in PBEsol); by 0.01 eV on average and 0.08 at most with a finer k-mesh (15 holes, in PBEsol); by 0.03 eV on average and 0.13 at most with a cutoff of 600 eV and exact projectors (9 holes, in r²SCAN). No shift of a surface species from a free molecule was checked against measurements, and such a one also has the error of the face's vacuum level. The lines are for this coverage, and include the field of the species in the other cells. In three PBEsol tests outside metals, a quarter of the coverage moved a line by 0.14 to 0.37 eV, or 14 to 27% of the species' change to the vacuum level. A line also depends on its structure: bonds 0.02 Å shorter moved one molecule's Hf 4f by 0.22 eV.", "substrate": {"about": "Its own lines are of a hole on one atom near the clean slab's middle, which is only 4 Å under its outermost atoms, moved by their initial-state shifts to the mean of that element's atoms there.", "binding_energy_eV": {"Ge 3d5/2": {"r²SCAN": 33.8, "HSE06": 33.82, "PBEsol": 33.82}}, "standard_deviation_of_those_atoms'_levels_in_r²SCAN_eV": {"Ge": 0.07}, "electronic_permittivity_in_the_slab's_middle_in_r²SCAN": 15.6, "change_of_the_vacuum_level_from_the_clean_face's_in_r²SCAN_eV": 0.34}, "lines": [{"line": "Hf 4f7/2", "atom": "Hf1", "which_is": "Hf in Cl3Hf, bonded to 3 Cl, and to 2 Ge of the surface", "atoms_like_it_with_itself": 1, "bond_lengths_ang": {"Cl": [2.29, 2.3, 2.44], "surface Ge": [2.63, 3.02]}, "height_over_the_clean_face's_outermost_heavy_atom_ang": 1.3, "doubt": "Its energy was slow to settle, probably as electrons drifted into a level that the hole pulls down. So every functional's value may include some or all of that transfer, and a measured line may be split, or lie higher. ", "binding_energy_eV": {"r²SCAN": 21.41, "HSE06": 21.38, "PBEsol": 21.03}, "shifts": [{"from": "free HfCl4's Hf bonded to 4 Cl", "eV": {"r²SCAN": -2.86, "HSE06": -2.89, "PBEsol": -2.86}, "initial-state_part_in_r²SCAN_eV": -0.23, "final-state_part_in_r²SCAN_eV": -2.63}], "in_r²SCAN": {"bader_charge_without_and_with_the_hole_e": [2.08, 1.81], "species'_gain_of_bader_electrons_with_the_hole": 0.83, "correction_for_the_hole's_images_already_included_eV": 2.38}}, {"line": "Cl 2p3/2", "atom": "Cl2", "which_is": "Cl in Cl3Hf, bonded to Hf, and to Ge of the surface", "atoms_like_it_with_itself": 1, "bond_lengths_ang": {"Hf": [2.44], "surface Ge": [2.53]}, "height_over_the_clean_face's_outermost_heavy_atom_ang": 1.5, "binding_energy_eV": {"r²SCAN": 204.19, "HSE06": 204.16, "PBEsol": 204.11}, "shifts": [{"from": "free HfCl4's Cl bonded to Hf", "eV": {"r²SCAN": -1.94, "HSE06": -1.99, "PBEsol": -2.03}, "initial-state_part_in_r²SCAN_eV": 0.41, "final-state_part_in_r²SCAN_eV": -2.35}], "in_r²SCAN": {"bader_charge_without_and_with_the_hole_e": [-0.61, 0.01], "species'_gain_of_bader_electrons_with_the_hole": 0.37, "correction_for_the_hole's_images_already_included_eV": 2.42}}, {"line": "Cl 2p3/2", "atom": "Cl3", "which_is": "Cl, bonded to Ge of the surface", "atoms_like_it_with_itself": 1, "bond_lengths_ang": {"surface Ge": [2.2]}, "height_over_the_clean_face's_outermost_heavy_atom_ang": 1.5, "binding_energy_eV": {"r²SCAN": 202.93, "HSE06": 202.88, "PBEsol": 202.92}, "shifts": [{"from": "free HfCl4's Cl bonded to Hf", "eV": {"r²SCAN": -3.19, "HSE06": -3.27, "PBEsol": -3.22}, "initial-state_part_in_r²SCAN_eV": -1.05, "final-state_part_in_r²SCAN_eV": -2.14}], "in_r²SCAN": {"bader_charge_without_and_with_the_hole_e": [-0.57, 0.07], "species'_gain_of_bader_electrons_with_the_hole": 0.29, "correction_for_the_hole's_images_already_included_eV": 2.42}}, {"line": "Cl 2p3/2", "atom": "Cl4", "which_is": "Cl in Cl3Hf, bonded to Hf", "atoms_like_it_with_itself": 1, "bond_lengths_ang": {"Hf": [2.29]}, "height_over_the_clean_face's_outermost_heavy_atom_ang": 3.2, "doubt": "Its energy was slow to settle, probably as electrons drifted into a level that the hole pulls down. So every functional's value may include some or all of that transfer, and a measured line may be split, or lie higher. ", "binding_energy_eV": {"r²SCAN": 203.98, "HSE06": 203.97, "PBEsol": 203.95}, "shifts": [{"from": "free HfCl4's Cl bonded to Hf", "eV": {"r²SCAN": -2.15, "HSE06": -2.18, "PBEsol": -2.19}, "initial-state_part_in_r²SCAN_eV": -0.3, "final-state_part_in_r²SCAN_eV": -1.85}], "in_r²SCAN": {"bader_charge_without_and_with_the_hole_e": [-0.55, 0.1], "species'_gain_of_bader_electrons_with_the_hole": 0.42, "correction_for_the_hole's_images_already_included_eV": 2.76}}, {"line": "Cl 2p3/2", "atom": "Cl5", "which_is": "Cl in Cl3Hf, bonded to Hf", "atoms_like_it_with_itself": 1, "bond_lengths_ang": {"Hf": [2.3]}, "height_over_the_clean_face's_outermost_heavy_atom_ang": 1.5, "doubt": "Its energy was slow to settle, probably as electrons drifted into a level that the hole pulls down. So every functional's value may include some or all of that transfer, and a measured line may be split, or lie higher. ", "binding_energy_eV": {"r²SCAN": 204.32, "HSE06": 204.32, "PBEsol": 204.25}, "shifts": [{"from": "free HfCl4's Cl bonded to Hf", "eV": {"r²SCAN": -1.81, "HSE06": -1.83, "PBEsol": -1.89}, "initial-state_part_in_r²SCAN_eV": 0.13, "final-state_part_in_r²SCAN_eV": -1.94}], "in_r²SCAN": {"bader_charge_without_and_with_the_hole_e": [-0.59, 0.07], "species'_gain_of_bader_electrons_with_the_hole": 0.32, "correction_for_the_hole's_images_already_included_eV": 2.51}}, {"line": "Ge 3d5/2", "atom": "Ge6", "which_is": "surface Ge bonded to 4 Ge, and to Hf of the species", "atoms_like_it_with_itself": 1, "bond_lengths_ang": {"Ge": [2.48, 2.49, 2.5, 2.56], "species Hf": [3.02]}, "height_over_the_clean_face's_outermost_heavy_atom_ang": -1.7, "binding_energy_eV": {"r²SCAN": 33.8, "HSE06": 33.85, "PBEsol": 33.82}, "shifts": [{"from": "the substrate's own line", "eV": {"r²SCAN": 0.0, "HSE06": 0.03, "PBEsol": -0.01}, "initial-state_part_in_r²SCAN_eV": 0.05, "final-state_part_in_r²SCAN_eV": -0.05}], "in_r²SCAN": {"bader_charge_without_and_with_the_hole_e": [-0.29, -0.57], "correction_for_the_hole's_images_already_included_eV": 2.21}}, {"line": "Ge 3d5/2", "atom": "Ge7", "which_is": "surface Ge bonded to 3 Ge, and to Hf of the species", "atoms_like_it_with_itself": 1, "bond_lengths_ang": {"Ge": [2.46, 2.52, 2.56], "species Hf": [2.63]}, "height_over_the_clean_face's_outermost_heavy_atom_ang": -0.3, "binding_energy_eV": {"r²SCAN": 33.5, "HSE06": 33.57, "PBEsol": 33.54}, "shifts": [{"from": "the substrate's own line", "eV": {"r²SCAN": -0.3, "HSE06": -0.25, "PBEsol": -0.29}, "initial-state_part_in_r²SCAN_eV": -0.27, "final-state_part_in_r²SCAN_eV": -0.03}], "in_r²SCAN": {"bader_charge_without_and_with_the_hole_e": [-0.28, -0.56], "correction_for_the_hole's_images_already_included_eV": 2.24}}, {"line": "Ge 3d5/2", "atom": "Ge8", "which_is": "surface Ge bonded to 3 Ge, and to Cl of the species", "atoms_like_it_with_itself": 2, "bond_lengths_ang": {"Ge": [2.46, 2.46, 2.52], "species Cl": [2.2]}, "height_over_the_clean_face's_outermost_heavy_atom_ang": -0.6, "binding_energy_eV": {"r²SCAN": 34.14, "HSE06": 34.2, "PBEsol": 34.12}, "shifts": [{"from": "the substrate's own line", "eV": {"r²SCAN": 0.34, "HSE06": 0.38, "PBEsol": 0.29}, "initial-state_part_in_r²SCAN_eV": 0.21, "final-state_part_in_r²SCAN_eV": 0.13}], "in_r²SCAN": {"bader_charge_without_and_with_the_hole_e": [0.43, 0.18], "range_of_the_like_atoms'_initial-state_shifts_from_this_one_eV": [0.0, 0.31], "correction_for_the_hole's_images_already_included_eV": 2.24}}], "agreement_of_the_functionals": {"shifts_whose_sign_they_agree_on": 7, "shifts_whose_sign_they_disagree_on": 0, "other_shifts_within_0.1_eV_of_zero_in_one_or_more": 1, "their_mean_span": "0.06 eV, or 4% of the shifts' mean size"}, "clean_face's_top_atoms'_binding_energies_in_r²SCAN_eV": ["Ge bonded to 3 Ge, 0.0 Å deep: 33.29", "Ge bonded to 4 Ge, 1.6 Å deep: 33.65", "Ge bonded to 3 Ge, 0.8 Å deep: 33.86"], "structure": {"about": "In Å, with z along the outward normal. The atoms with lines are numbered, and the rest of the species and the slab's nearest atoms follow.", "cell_ang": [[11.313, 0.0, 0.0], [0.0, 11.313, 0.0], [0.0, 0.0, 23.0]], "atoms": ["Hf1 0.00 0.00 0.00", "Cl2 1.74 1.71 0.19", "Cl3 1.99 -4.32 0.22", "Cl4 0.42 -1.15 1.94", "Cl5 -2.07 0.98 0.20", "Ge6 0.52 -0.11 -2.98", "Ge7 -0.38 -2.07 -1.59", "Ge8 1.47 -3.77 -1.85", "Ge -2.24 -2.88 -2.98", "Ge 0.35 -5.66 -2.93", "Ge 3.38 -2.64 -2.89", "Ge 1.99 -1.42 -4.49", "Ge -0.92 1.47 -4.27", "Ge 2.64 0.77 -1.98", "Ge -4.44 2.14 -2.13", "Ge -0.86 -4.25 -4.52"]}, "run_times": ["the ground state of a slab in VASP, in PBEsol and then r²SCAN, with its answer to a field (77 atoms): 1,153 s on 16 vCPUs (AMD EPYC).", "the ground state of a slab in VASP, in PBEsol and then r²SCAN and then HSE06 (77 atoms): 3,978 s on 16 vCPUs (AMD EPYC).", "a core hole of a slab in VASP, in PBEsol and then r²SCAN, 8 runs (77 atoms): 448 to 943 s each on 16 vCPUs (AMD EPYC, Intel Xeon).", "a core hole of a slab in VASP, in PBEsol and then r²SCAN and then HSE06, 8 runs (77 atoms): 1,446 to 2,105 s each on 16 vCPUs (AMD EPYC, Intel Xeon)."]}